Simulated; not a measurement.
{"formula": "Zr4Ni2H9", "space_group": "P-1", "property": "vacancy", "of": {"defect": "H vacancy", "site": ["H", "2i", 0.3722, 0.6163, 0.3768], "charge": 0}, "method": {"name": "r²SCAN supercell, relaxed in a fixed cell", "program": "dft", "known_error": "In 25 pure metals the vacancy's energy was 0.3 eV from the measured one on average and up to 1.1 eV off; no alloy or metallic compound was checked, and of magnetic compounds only two oxides, whose O vacancies were 0.3 and 0.9 eV too high."}, "notes": ["It is in a supercell of 90 atoms that repeats every 8.9 Å.", "In the compound the chemical potential of H is at most its element's, and wherever it is lower, the vacancy costs less by as much.", "An element's sites are numbered in the order in which the structure lists them.", "The remaining notes are on the crystal's structure and ground state.", "A measured crystal that otherwise matches it is reported with a distortion to a lower symmetry, which the calculated one lacks."], "structure": {"cell": {"a": 5.576, "b": 5.587, "c": 8.828, "alpha": 81.97, "beta": 97.67, "gamma": 105.13}, "sites": [["Zr", "2i", 0.1654, 0.5043, 0.1605], ["Zr", "2i", 0.2494, 0.0757, 0.9211], ["Zr", "2i", 0.2488, 0.3966, 0.5789], ["Zr", "2i", 0.3214, 0.9838, 0.3338], ["Ni", "2i", 0.1527, 0.8487, 0.6528], ["Ni", "2i", 0.374, 0.6244, 0.8743], ["H", "2i", 0.0013, 0.2484, 0.9988], ["H", "2i", 0.005, 0.2422, 0.7497], ["H", "2i", 0.1202, 0.709, 0.4998], ["H", "2i", 0.1448, 0.249, 0.3556], ["H", "2i", 0.338, 0.2297, 0.1377], ["H", "2i", 0.3458, 0.0664, 0.5589], ["H", "2i", 0.3722, 0.6163, 0.3768], ["H", "2i", 0.3778, 0.8723, 0.1221], ["H", "2i", 0.4197, 0.4012, 0.7978]], "relaxed_in": "r²SCAN", "starting_structure": "a measured one, of the deuterated compound, from the Crystallography Open Database"}, "values": {"formation_energy_with_its_atom_put_in_its_element_eV": 0.57, "the_same_with_no_atom_moved_eV": 0.61, "element_as": "H₂ molecules", "change_of_net_moment_muB": 0.0}, "ground_state": {"method": "r²SCAN", "program": "dft", "energy_above_hull_meV_per_atom": 48, "magnetic_order": "none"}, "notes_on_the_results": {"notes": ["Of the sites that DFT relaxed, the cheapest is H7.", "Relaxing moves the nearest atoms: 5 H by 0.06 Å inwards on average; 4 Zr by 0.01 Å outwards.", "A learned potential (PET-OMat) gave DFT its first guesses, and found no other low minimum by pushing the atoms around this vacancy. Also relaxed: H6, at the same energy (its largest move is Ni's 0.08 Å); H4, at the same energy (its largest move is Ni's 0.08 Å); H2 from its first guess, 0.04 eV higher (its largest move is H's 0.05 Å); H9, 0.05 eV higher; H5 from its first guess, 0.05 eV higher; H8 from its first guess, 0.05 eV higher; H3, 0.06 eV higher; H8 from a pushed guess, 0.08 eV higher; H5 from a pushed guess, 0.08 eV higher; H1 from a pushed guess, 0.10 eV higher; H1 from its first guess, 0.15 eV higher; H2 from a pushed guess, 0.36 eV higher. Part of that comparison is only on the relaxation's coarser k-points.", "The remaining notes are on the crystal's structure and ground state.", "The crystal's relaxation began in space group P-1 with 60 atoms in the primitive cell, and ended within 0.03 Å of a smaller cell in that group."]}, "run_times": {"this_property": ["The learned potential PET-OMat, relaxations of a supercell with a vacancy (89 atoms, 9 defect positions): 2.1 min on 16 vCPUs (AMD EPYC).", "r²SCAN relaxation in a fixed cell, 16 runs (3×3×3 k-mesh, 4 steps): from 43 s to 2.1 min (both of those: 89 atoms) on 16 vCPUs, summing to 16 min.", "r²SCAN single point, 52 runs: from 9 s (30 atoms, 81 k-points) to 12 min (89 atoms, 210 k-points) on 16 vCPUs, summing to 2.3 h.", "Together these used 42 vCPU-hours.", "Its runs, timed or not, include those on the perfect crystal, but not any shared ones behind its element's energy."]}}